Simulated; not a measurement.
{"formula": "LiErS2", "space_group": "R-3m", "property": "electric field gradients and quadrupole couplings", "method": {"name": "r²SCAN", "program": "our DFT code", "known_error": "In our tests on 74 crystals, 83 quadrupole couplings of various elements lay typically 10% from the measured ones, and within 25% four times in five, though small ones can be far off."}, "notes": ["The gradients are for atoms at rest. Vzz is the tensor's principal value of largest size. A coupling is the size of eQVzz/h, for the isotope's tabulated quadrupole moment Q (Stone, IAEA, INDC(NDS)-0833, 2021).", "Any hyperfine field from the 4f moments of Er is left out.", "The remaining notes are on the crystal's structure and ground state.", "Er is calculated as trivalent, with its 4f electrons held in the core, so their moment and levels are left out. Its PAW file is pslibrary's, regenerated with an added f projector that was set by agreement with VASP.", "The gap in r²SCAN is usually too narrow, but the 4f levels that are left out, above all Pr's and Tb's, can really lie inside a wide gap, and make the real one narrower still."], "caution": "The crystal's structure or ground state is in some doubt; see the notes after the results.", "values": {"sites": {"Li": {"Vzz_1e21_V_per_m2": 0.02, "asymmetry": 0.0, "Vzz_axis": "along c", "isotope": "7Li", "quadrupole_coupling_size_MHz": 0.019, "highest_NQR_line_MHz": 0.01}, "Er": {"Vzz_1e21_V_per_m2": null}, "S": {"Vzz_1e21_V_per_m2": -0.27, "asymmetry": 0.0, "isotope": "33S", "quadrupole_coupling_size_MHz": 0.458, "highest_NQR_line_MHz": 0.229}}}, "structure": {"cell": {"a": 3.865, "c": 18.463}, "sites": [["Li", "3a", 0, 0, 0], ["Er", "3b", 0, 0, 0.5], ["S", "6c", 0, 0, 0.2493]], "relaxed_in": "r²SCAN", "starting_structure": "a calculated one from the Materials Project"}, "ground_state": {"method": "r²SCAN", "program": "our DFT code", "energy_above_hull_meV_per_atom": 0, "magnetic_order_without_4f_moments": "none"}, "notes_on_the_results": {"notes": ["In 10²¹ V/m², Vzz comes out as +1.91 (asymmetry 0.00) at Er. That isn't given as a value, since the 4f electrons are frozen as a round shell, which leaves out their own gradient.", "The remaining notes are on the crystal's structure and ground state.", "Only estimates put some other structures of this formula higher, so one may still be lower. They rest partly on a stored DFT result in VASP's r²SCAN, shifted by a fit to the scale of our DFT code's r²SCAN, and partly on a structure that a learned potential relaxed, and DFT didn't."]}, "run_times": {"this_property": ["Our DFT code, r²SCAN single point with electric field gradients (4 atoms, 500 k-points): 4 s on 4 vCPUs (AMD EPYC)."]}}